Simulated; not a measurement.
{"formula": "As2Se3", "space_group": "P2_1/c", "property": "a dopant's or impurity's charge states, levels and formation energy", "of": {"defect": "Ge on As's site", "site": ["As", "4e", 0.3747, 0.1973, 0.7645]}, "series": ["Guests on As's site in As2Se3 (P2_1/c)", "Ge on As's site in different crystals"], "results": {"r²SCAN+rVV10": {"method": {"name": "r²SCAN+rVV10 supercell at one k-point, searched from several starting structures in PBEsol, corrected for its size, and set against HSE06's band edges, with the energies of the states that are stable or nearly so from a larger supercell of 120 atoms at four k-points", "program": "VASP 6.6.1 for the supercells and the alignment of the band edges, and our DFT code for the host's permittivities, gap in HSE06 and competing phases, with our own scripts for the search, the relaxations and the size correction", "known_error": "As it's run here, 23 levels of single acceptors were 0.20 eV from measured ones on average, or 48% of their mean depth, and mostly too deep. It gave no value for 1 more, which may be the harder ones. The tests of the method as it's run here weren't blind: the calculation, and our rules for which values count, were refined after results on those cases had been seen, though nothing was fitted to them. With earlier builds and no larger supercell, a blind test missed our pass mark on 15 acceptors, whose depths were 0.20 eV from measured ones on average (75% of the mean depth), and mostly too large. Formation energies were checked only for 8 interstitial 3d metals in Si, and were 0.43 eV (16%) from measured ones on average, and mostly too low.", "formation_energies": "They are VASP's, all raised by 0.01 eV, which is our DFT code's difference from it on single points at a charge of −1, each with its own elements. That is because VASP's PAW files here are lighter."}, "values": {"host_band_gap_in_HSE06_eV": 2.0, "stable_charges": [1, 0, -1], "transition_levels": [{"charges": "+1/0", "above_valence_band_eV": 0.72, "below_conduction_band_eV": 1.27}, {"charges": "0/-1", "above_valence_band_eV": 0.76, "below_conduction_band_eV": 1.24}], "formation_energy_with_fermi_level_at_valence_band_top_eV": {"+1": 0.17, "0": 0.89, "-1": 1.65}, "formation_energy_with_fermi_level_in_mid_gap_eV": 0.65, "growth_for_these_energies": {"favours_the_defect": "most", "chemical_potentials_from_elements_at_0_K_eV": {"Ge": -0.44, "As": 0.0}, "in_equilibrium_with": ["elemental As", "solid GeSe₂ from the Materials Project"]}, "unpaired_electrons": {"+1": 0, "0": 1, "-1": 0}, "capture_of_a_carrier": {"check_of_the_relaxation_energy": {"method": "r²SCAN+rVV10 in VASP, on its own structures, corrected for each cell's size", "in_the_first_supercell_at_one_k_point_eV": 0.49, "in_120_atoms_with_four_k_points_eV": 0.46}, "charge_before": 0, "captures": "electron", "zero_phonon_line_eV": 1.24, "relaxation_energy_eV": 0.49, "mean_phonon_energy_meV": 18, "huang_rhys_factor": 26.9, "classical_barrier_to_nonradiative_capture_eV": 0.29, "emission_peak_if_radiative_eV": 0.75, "emission_width_at_300_K_eV": 0.38}}, "bader_charges": {"method": "Bader's partition of r²SCAN+rVV10's density in our DFT code, on VASP's structures and spins, in units of e. They are usually much smaller than formal charges.", "by_the_cell's_charge": {"+1": {"guest": 0.96, "atom_that_it_replaces": 0.55, "nearest_neighbours": [{"element": "Se", "count": 4, "mean_charge": -0.37, "in_the_perfect_crystal": -0.35}]}, "0": {"guest": 0.79, "atom_that_it_replaces": 0.55, "nearest_neighbours": [{"element": "Se", "count": 4, "mean_charge": -0.42, "in_the_perfect_crystal": -0.35}]}, "−1": {"guest": 0.67, "atom_that_it_replaces": 0.55, "nearest_neighbours": [{"element": "Se", "count": 3, "mean_charge": -0.52, "in_the_perfect_crystal": -0.36}]}}}, "second_code": {"method": "Our DFT code repeated the stable states in r²SCAN+rVV10 as single points on VASP's structures and spins, with its own PAW files and its own energies of the elements. It then searched each for a lower electronic state, with the spin free and the atoms held. The structures, the band edges, any change in a larger supercell and any hydrogen-like estimate are taken from the first calculation, so those aren't checked.", "levels_above_valence_band": {"(+1/0)": {"VASP_eV": 0.72, "dft_eV": 0.73, "difference_as_percent_of_the_gap": 0.3}, "(0/−1)": {"VASP_eV": 0.76, "dft_eV": 0.76, "difference_as_percent_of_the_gap": 0.4}}, "formation_energy_from_the_elements_in_mid_gap": {"VASP_eV": 0.2, "dft_eV": 0.21, "difference_as_percent": 7.1}, "search_by_charge": {"+1": "It found no state more than 0.05 eV lower.", "0": "It found no state more than 0.05 eV lower.", "−1": "It found no state more than 0.05 eV lower."}}, "g0w0": {"method": "Our DFT code ran G₀W₀ from r²SCAN, without spin–orbit coupling, on the host's own cell, with a k-mesh of 4×2×2, and on the defect's closed shells, with the supercell's 60 sites and one k-point. A closed shell's quasiparticle gives the level with the atoms held, and our own code corrects that for the cell's size, taking its charge as a point. VASP's energy of the relaxation that follows is added where an electron leaves, and subtracted where one arrives. A level that takes several electrons at once is the mean of its steps. These levels weren't converged in the cell's size or checked against measurements, and a d or f level can depend strongly on the functional from which G₀W₀ starts.", "host's_gap_eV": 2.13, "levels": {"(+1/0)": {"r²SCAN+rVV10's_level_as_percent_of_HSE06's_gap": 36, "G₀W₀'s_level_above_its_valence_band_eV": 0.85, "as_percent_of_its_gap": 40, "steps": [{"from_charge": 1, "to_charge": 0, "G₀W₀'s_level_with_the_atoms_held_eV": 1.51, "r²SCAN+rVV10's_relaxation_energy_eV": 0.68, "change_in_a_larger_supercell_eV": 0.03}]}, "(0/−1)": {"r²SCAN+rVV10's_level_as_percent_of_HSE06's_gap": 38, "G₀W₀'s_level_above_its_valence_band_eV": 0.77, "as_percent_of_its_gap": 36, "steps": [{"from_charge": -1, "to_charge": 0, "G₀W₀'s_level_with_the_atoms_held_eV": 0.45, "r²SCAN+rVV10's_relaxation_energy_eV": 0.33, "change_in_a_larger_supercell_eV": -0.01}]}}}}, "HSE06": {"method": {"name": "HSE06 supercell at one k-point, with the atoms relaxed from where r²SCAN+rVV10 left them after a search in PBEsol, and corrected for its size, with r²SCAN+rVV10's changes of energy in a larger supercell of 120 atoms at four k-points", "program": "Our DFT code, after the semilocal runs in VASP 6.6.1, with our own scripts for the search, the relaxations and the size correction", "known_error": "As it's run here, 22 levels of single acceptors were 0.12 eV from measured ones on average, or 29% of their mean depth. It gave no value for 2 more, which may be the harder ones. The tests of the method as it's run here weren't blind: the calculation, and our rules for which values count, were refined after results on those cases had been seen, though nothing was fitted to them."}, "values": {"host_band_gap_eV": 2.04, "stable_charges": [1, -1], "further_charges_may_be_stable": true, "transition_levels": [{"charges": "+1/-1", "above_valence_band_eV": 0.83, "below_conduction_band_eV": 1.21}]}}, "DD-RSH-CAM": {"method": {"name": "DD-RSH-CAM supercell at one k-point, with the atoms relaxed from where r²SCAN+rVV10 left them after a search in PBEsol, and corrected for its size, with r²SCAN+rVV10's changes of energy in a larger supercell of 120 atoms at four k-points", "program": "Our DFT code, after the semilocal runs in VASP 6.6.1, with our own scripts for the search, the relaxations and the size correction", "known_error": "As it's run here, 20 levels of single acceptors were 0.53 eV from measured ones on average, or 122% of their mean depth, and mostly too deep. We count that as a miss. It gave no value for 4 more, which may be the harder ones. The tests of the method as it's run here weren't blind: the calculation, and our rules for which values count, were refined after results on those cases had been seen, though nothing was fitted to them."}, "values": {"host_band_gap_eV": 2.16, "stable_charges": [1, -1], "further_charges_may_be_stable": true, "transition_levels": [{"charges": "+1/-1", "above_valence_band_eV": 0.91, "below_conduction_band_eV": 1.25}]}}}, "agreement": "The functionals r²SCAN+rVV10, HSE06 and DD-RSH-CAM agree that this defect can turn positive (a donor level) or negative (an acceptor level), but not on its charges: in r²SCAN+rVV10 it is stable at a charge of +1, 0 and −1; in HSE06 and DD-RSH-CAM at +1 and −1. A level counts here however deep it is, and needn't dope the crystal. Further charges may be stable in HSE06 and DD-RSH-CAM. The one level that can be compared is (+1/−1): HSE06 and DD-RSH-CAM put it 41% and 42% of the way up their gaps, and differ by 1% of the gap. These results aren't independent: the hybrids start from r²SCAN+rVV10's structures and spins, or from each other's, and try no other charge, and r²SCAN+rVV10 takes HSE06's band edges.", "formation_energy_from_the_elements_in_mid_gap": {"about": "The guest comes from its element at 0 K, and any atom that it replaces returns to its own, so no compound limits their chemical potentials. The Fermi level is in the middle of HSE06's gap, and each method has its own lowest charge there. The elements have r²SCAN's structures and magnetic orders in each method, but for weak moments and moves worth under 0.05 eV, and any change that r²SCAN found in a larger supercell is added in each. Unless it's noted otherwise, the r²SCAN and rev-vdW-DF2 values are VASP's, shifted by our DFT code's difference from it on single points in r²SCAN. The HSE06 value comes from the same code and supercells as its levels, with no dispersion forces. The rev-vdW-DF2 value comes from single points in VASP on r²SCAN's structures and spins, at each charge within 0.5 eV of the lowest in r²SCAN. HSE06's and rev-vdW-DF2's formation energies haven't been checked against measurements.", "r²SCAN+rVV10": {"program": "VASP, shifted towards our DFT code", "charge": -1, "energy_eV": 0.21}, "HSE06": {"program": "our DFT code", "charge": -1, "energy_eV": 0.25, "by_charge_with_fermi_level_at_valence_band_top_eV": {"+1": -0.38, "−1": 1.27}}, "rev-vdW-DF2": {"program": "VASP, shifted towards our DFT code", "charge": -1, "energy_eV": 0.12}, "agreement": {"on_the_sign": "they agree", "spread_eV": 0.13, "spread_as_percent_of_the_mean_size": 67}}, "explaining_quantities": {"about": "These are for the first supercell, and the charges that came out stable, except those whose energy is only an estimate. Each functional relaxes from the last one's structure, and stops once it's predicted to gain under 8 meV more (16 in r²SCAN, after its first step), so distances may be a few hundredths of an Å off its own minimum, or still the last one's. One k-point can split bonds that should be equal, by as much as 6% for a soft centre in a narrow gap, and so a splitting of that size doesn't show a real distortion. A guest's move off its site may be false too. Orbitals are Kohn–Sham ones at the supercell's one k-point, which misses the band edges, and count from that functional's own valence-band top with no correction for the cell's charge, so they aren't transition levels. The nearest atoms needn't all be bonded.", "host_band_edges_on_r²SCAN+rVV10's_structure_with_the_mean_potentials_aligned": {"r²SCAN+rVV10": {"valence_band_top_eV": 0.0, "conduction_band_bottom_eV": 1.48}, "HSE06": {"valence_band_top_eV": -0.25, "conduction_band_bottom_eV": 1.75}}, "host_static_permittivity_in_r²SCAN_principal_values": [7.4, 12.0, 14.9], "r²SCAN+rVV10": {"moments_and_shares": "within VASP's atomic spheres", "nearest_atoms_of_the_replaced_atom_Å": {"Se": [2.41, 2.42, 2.44]}, "by_charge": {"+1": {"nearest_atoms_Å": {"Se": [2.36, 2.37, 2.37, 2.55]}, "guest_off_its_site_Å": 0.5, "largest_move_of_a_host_atom_Å": 0.91, "the_cell's_moment_μB": 0, "highest_filled_orbital": {"eV": -0.2, "percent_on_the_guest": 0}, "lowest_empty_orbital": {"eV": 1.13, "percent_on_the_guest": 24}}, "0": {"nearest_atoms_Å": {"Se": [2.42, 2.43, 2.48, 2.95]}, "guest_off_its_site_Å": 0.23, "largest_move_of_a_host_atom_Å": 0.4, "the_cell's_moment_μB": 1, "moment_on_the_guest_μB": 0.21, "highest_filled_orbital": {"eV": 0.16, "percent_on_the_guest": 23}, "lowest_empty_orbital": {"eV": 0.75, "percent_on_the_guest": 30}}, "-1": {"no_atom_moved_in_this_functional": true, "nearest_atoms_Å": {"Se": [2.51, 2.52, 2.55]}, "guest_off_its_site_Å": 0.16, "largest_move_of_a_host_atom_Å": 0.11, "the_cell's_moment_μB": 0, "highest_filled_orbital": {"eV": 0.16, "percent_on_the_guest": 21}, "lowest_empty_orbital": {"eV": 1.61, "percent_on_the_guest": 0}}}}, "HSE06": {"moments_and_shares": "Hirshfeld's and Voronoi's, in our DFT code", "nearest_atoms_of_the_replaced_atom_Å": {"Se": [2.4, 2.41, 2.43]}, "by_charge": {"+1": {"nearest_atoms_Å": {"Se": [2.35, 2.36, 2.36, 2.51]}, "guest_off_its_site_Å": 0.53, "largest_move_of_a_host_atom_Å": 0.92, "the_cell's_moment_μB": 0, "highest_filled_orbital": {"eV": -0.21, "percent_on_the_guest": 0}, "lowest_empty_orbital": {"eV": 1.73, "percent_on_the_guest": 17}}, "-1": {"nearest_atoms_Å": {"Se": [2.5, 2.51, 2.54]}, "guest_off_its_site_Å": 0.15, "largest_move_of_a_host_atom_Å": 0.11, "the_cell's_moment_μB": 0, "highest_filled_orbital": {"eV": 0.24, "percent_on_the_guest": 23}, "lowest_empty_orbital": {"eV": 2.2, "percent_on_the_guest": 0}}}}, "DD-RSH-CAM": {"moments_and_shares": "Hirshfeld's and Voronoi's, in our DFT code", "nearest_atoms_of_the_replaced_atom_Å": {"Se": [2.4, 2.41, 2.43]}, "by_charge": {"+1": {"nearest_atoms_Å": {"Se": [2.35, 2.36, 2.36, 2.51]}, "guest_off_its_site_Å": 0.53, "largest_move_of_a_host_atom_Å": 0.92, "the_cell's_moment_μB": 0, "highest_filled_orbital": {"eV": -0.22, "percent_on_the_guest": 0}, "lowest_empty_orbital": {"eV": 1.87, "percent_on_the_guest": 16}}, "-1": {"nearest_atoms_Å": {"Se": [2.51, 2.51, 2.54]}, "guest_off_its_site_Å": 0.15, "largest_move_of_a_host_atom_Å": 0.11, "the_cell's_moment_μB": 0, "highest_filled_orbital": {"eV": 0.25, "percent_on_the_guest": 24}, "lowest_empty_orbital": {"eV": 2.33, "percent_on_the_guest": 0}}}}}, "structure": {"host": {"relaxed_in": "r²SCAN+rVV10", "relaxed_by": "our DFT code", "cell": {"a": 4.322, "b": 9.996, "c": 12.807, "beta": 109.2}, "sites": [["As", "4e", 0.108, 0.1757, 0.4892], ["As", "4e", 0.3747, 0.1973, 0.7645], ["Se", "4e", 0.1281, 0.6193, 0.5974], ["Se", "4e", 0.3178, 0.0911, 0.3468], ["Se", "4e", 0.4401, 0.702, 0.3782]], "starting_structure": "a measured one from the Crystallography Open Database"}, "defect_in_r²SCAN+rVV10": {"supercell_vectors_Å": [[0.0, 9.996, 0.0], [0.104, 0.0, 12.094], [12.967, 0.0, 0.006]], "the_16_nearest_atoms_from_the_guest_by_charge_Å": {"+1": [["Se", -0.65, 2.07, 0.91], ["Se", 1.1, 0.4, -2.06], ["Se", 1.46, -1.13, 1.48], ["Se", -2.12, -1.12, 0.88], ["As", -2.12, 0.84, 2.43], ["As", 2.23, 0.91, 2.51], ["Se", -3.0, 0.62, -2.18], ["As", -0.34, -0.71, -3.73], ["Se", 1.68, -3.28, -1.63], ["Se", 3.7, 1.69, 0.73], ["Se", -0.76, -0.29, 4.07], ["As", -4.21, -0.44, -0.39], ["As", 4.29, -0.43, -0.27], ["Se", -0.47, 3.8, -2.27], ["Se", -0.27, -4.32, 1.1], ["Se", -2.64, -3.24, -1.7]], "0": [["Se", -0.55, 2.13, 1.02], ["Se", 1.55, -0.97, 1.61], ["Se", 1.41, 0.78, -1.89], ["Se", -2.42, -0.92, 1.42], ["As", 0.0, -0.43, -3.45], ["Se", -2.86, 0.79, -1.87], ["As", -2.04, 1.13, 2.64], ["As", 2.25, 1.07, 2.63], ["Se", 1.76, -3.07, -1.43], ["As", -4.19, -0.23, -0.12], ["Se", -2.55, -3.05, -1.44], ["Se", -0.66, -0.11, 4.25], ["Se", 3.77, 1.9, 0.91], ["Se", -0.23, -4.13, 1.3], ["As", 4.34, -0.22, -0.09], ["Se", -0.4, 4.02, -2.09]], "-1": [["Se", 1.71, -0.68, 1.7], ["Se", -0.49, 2.24, 1.05], ["Se", 1.53, 1.16, -1.67], ["As", 0.16, -0.03, -3.25], ["Se", -2.75, -0.62, 1.75], ["Se", -2.85, 1.15, -1.67], ["Se", 1.84, -2.75, -1.29], ["As", -2.0, 1.46, 2.73], ["As", 2.28, 1.35, 2.74], ["Se", -2.45, -2.74, -1.28], ["Se", -0.16, -3.83, 1.42], ["As", -4.27, 0.15, 0.05], ["As", 4.35, 0.14, 0.05], ["Se", -0.63, 0.19, 4.36], ["Se", 3.81, 2.26, 1.04], ["As", -0.95, -3.57, -3.0]]}}}, "notes": {"on all the methods": ["Charges from +1 to −1 were calculated, in a supercell of 60 atoms whose images lie 10.0 Å apart. There, at one mean-value k-point, away from Γ, VASP relaxed 38 defect structures with PBEsol, and then, with r²SCAN+rVV10, the best at each charge that the defect held. A relaxation stops, often at its first step in the second functional, once it is predicted to gain under 4 meV more in the first or 8 meV in the second (16 after its first step), and that gain is counted. One that runs out of steps may have up to 50 meV left. The size correction (after Kumagai and Oba) uses a static permittivity of 7.4 to 14.9 by axis. Of the structures in PBEsol, 12 began from random distortions on the reported site, at charges of +1, 0 and −1. Where PBEsol left other forms near the best there, the lowest few were relaxed in r²SCAN+rVV10 too. Last, four in PBEsol began from the best structure of a nearby charge. That stage found no clearly lower state that is counted. Each of two sites of As had its own search through the charges. The numbers here are for the site As2, on which the defect costs least in r²SCAN+rVV10, to within 0.05 eV, at a charge of +1.", "The levels on the other site are only for information, and are from r²SCAN+rVV10's energies in the first supercell, counted from HSE06's valence-band top. On As1 it costs 0.09 eV less in mid-gap, and has (+1/0) at 0.41 eV; (0/−1) at 0.59 eV.", "Only the nearest neighbours are listed, so longer bonds may be left out.", "An element's sites are numbered in the order in which the structure lists them.", "Every value leaves out spin–orbit coupling, which in r²SCAN+rVV10 hardly changes the host's gap.", "The host was relaxed with its symmetry kept. On a coarser k-mesh that both codes took, VASP's gap with the supercell's PAW files differs from our DFT code's in HSE06 by −0.006 eV (−0.3%), and in DD-RSH-CAM by +0.011 eV (+0.5%).", "DD-RSH-CAM's share of exact exchange comes from the electronic permittivity in r²SCAN, and wasn't made self-consistent. Fitted to the screening in the random-phase approximation on r²SCAN's bands, its inverse range is 1.20 Å⁻¹.", "The search can still miss a lower structure. In 91 settled defects of a random sample, twelve further random starting structures at each charge that they held lowered the least energy at some Fermi level by over 0.1 eV in 11, in r²SCAN's first supercell. The median of those falls was 0.4 eV (17% of the gap), and the largest 1.9 eV. Counting unstable charges too, 27 of 424 states fell by over 0.1 eV. This record's values include no such further random structures.", "To scale any error here, 0.1 eV is 5% of this crystal's gap in HSE06. The tests and other runs of ours that the methods' notes cite mostly used earlier builds of the programs."], "on r²SCAN+rVV10": ["Aligned by the mean electrostatic potential, HSE06's valence-band top lies 0.25 eV below r²SCAN+rVV10's, and its conduction-band bottom 0.26 eV above r²SCAN+rVV10's, whose gap is 1.48 eV with the supercell's settings. Unless it is said below, a deep level stays put while those edges move, so its depth changes by that edge's shift.", "With r²SCAN+rVV10, VASP also relaxed the states that are stable or nearly so in a larger supercell, of 120 atoms whose images lie 15.7 Å apart, and corrected them likewise. That changed their energies by −0.03 eV at +1, 0.00 eV at 0, +0.04 eV at 0 with the hole trapped and −0.01 eV at −1. In that cell they and the perfect crystal were last relaxed with four k-points in place of one, which by itself changed their energies by up to 0.02 eV, except that a state with a trapped or a widely spread carrier kept one, and takes that change from a state without it. The results include those changes, while the structures and the relaxation that follows a capture are the first cell's. Any other charge takes the change of the nearest one that was repeated without a trapped carrier. Counting from the valence-band top, the first cell alone gave (+1/0) at 0.69 eV; (0/−1) at 0.77 eV.", "At a charge of −1, it has 3 Se at 2.51 to 2.55 Å, where As had 3 Se at 2.41 to 2.44 Å. At a charge of 0, with one unpaired electron and 68% of the atoms' spin on one Ge and two Se, it has 4 Se at 2.42 to 2.95 Å, where As had 3 Se at 2.41 to 2.44 Å. At a charge of +1, it has 4 Se at 2.36 to 2.55 Å, where As had 3 Se at 2.41 to 2.44 Å, and lies 0.5 Å off the site, and one Se atom has moved 0.9 Å towards the defect's site.", "At a charge of 0 the defect can capture an electron from the conduction-band bottom, which frees 1.24 eV. The atoms then move, by 6.8 amu^½ Å in mass-weighted distance, and give 0.49 eV to phonons, so the emission peaks at 0.75 eV. Of that relaxation, 0.04 eV is the correction for the cell's size, mostly for the ions' polarisation beyond it. The motion and its forces are only those within the cell. By the forces that set off that motion, the phonons' mean energy is 18 meV, and so the Huang–Rhys factor is 27. That makes the band 0.22 eV wide at half its height in the cold, and 0.38 eV at 300 K. The two states' parabolas cross 0.29 eV up, which is the classical barrier to capture without light. Any error in HSE06's gap passes into these energies. Stiff modes rule the phonons' mean energy, so the Huang–Rhys factor is a lower bound. In our tests of an earlier version of this method in GaN, emission peaks were 0.15 to 0.9 eV too low, or 4 to 26% of its gap.", "With the Fermi level less than 0.35 eV below the conduction-band bottom its energy is below zero, so it would form until it had pushed the Fermi level back.", "The charge 0 is stable by only 0.02 eV, which is within this method's error, so it may not be stable at all.", "The chemical potentials rest on energies at 0 K in r²SCAN+rVV10, by our DFT code, of the elements, the host and any competing phases, each relaxed within its symmetry and searched for lower magnetic states in small cells. Those phases were picked from lists of known and predicted crystals by earlier calculations and learned potentials' estimates, so one may have been missed. Unmeasured cells that seem to be only the host with a little of the guest weren't counted."], "on HSE06": ["Our DFT code then relaxed the perfect cell and four of the defect's structures in HSE06, on the same lattice but without dispersion forces. The perfect cell's atoms moved by up to 0.03 Å, which gained 0.11 eV, and the defect's structures were given the same moves beforehand. The valence-band top and the gap of 2.04 eV are HSE06's by our DFT code for the crystal's own cell, whose atoms were relaxed likewise, but on a k-mesh and with its symmetry kept. That widened the gap by 0.04 eV.", "At each structure's end our DFT code searched for a lower electronic state, with the net spin free. The atoms were held in that search, so it can miss a state that is lower only once they have moved. For the states that count it found none more than 0.03 eV lower.", "With r²SCAN+rVV10, VASP also relaxed the states that are stable or nearly so in a larger supercell, of 120 atoms whose images lie 15.7 Å apart, and corrected them likewise. That changed their energies by −0.03 eV at +1, 0.00 eV at 0 and −0.01 eV at −1. In that cell they and the perfect crystal were last relaxed with four k-points in place of one, which by itself changed their energies by up to 0.02 eV, except that a state with a trapped or a widely spread carrier kept one, and takes that change from a state without it. HSE06 wasn't run in that cell, and its energies at those charges are given the same changes. Any other charge takes the change of the nearest one that was repeated without a trapped carrier. Where its own hole is spread and not trapped, that state takes the change of the one without it.", "As the Fermi level rises through the gap, the defect's charge goes from +1 to −1. (+1/−1) lies 0.83 eV above the valence-band top and 1.21 eV below the conduction-band bottom. It takes more than one electron at once, but there the charge 0 lies 0.03 eV higher, so near that a negative U isn't shown.", "Counting from the valence-band top, the study from r²SCAN+rVV10's energies, in HSE06's gap of 2.00 eV on r²SCAN's structure, has (+1/0) at 0.72 eV; (0/−1) at 0.76 eV.", "At a charge of −1, it has 3 Se at 2.50 to 2.54 Å, where As had 3 Se at 2.40 to 2.43 Å. At a charge of +1, it has 4 Se at 2.35 to 2.51 Å, where As had 3 Se at 2.40 to 2.43 Å, and lies 0.5 Å off the site, and one Se atom has moved 0.9 Å towards the defect's site.", "The defect's own relaxation in HSE06 gained 0.02 eV at +1, 0.01 eV at 0 and 0.01 eV at −1.", "The following capture's numbers are only for information, and aren't settled, since one of its two states isn't counted as stable. At a charge of 0 the defect can capture an electron from the conduction-band bottom, which frees 1.25 eV. The atoms then move, by 6.8 amu^½ Å in mass-weighted distance, and give 0.54 eV to phonons, so the emission peaks at 0.71 eV. Of that relaxation, 0.04 eV is the correction for the cell's size, mostly for the ions' polarisation beyond it. The motion and its forces are only those within the cell. By the forces that set off that motion, the phonons' mean energy is 19 meV, and so the Huang–Rhys factor is 29. That makes the band 0.24 eV wide at half its height in the cold, and 0.40 eV at 300 K. The two states' parabolas cross 0.23 eV up, which is the classical barrier to capture without light. Any error in HSE06's gap passes into these energies. This capture is at the level (0/−1), 0.79 eV above the valence-band top and 1.25 eV below the conduction-band bottom. That isn't among the levels above, since the state at a charge of 0 misses being stable by 0.03 eV where it comes nearest. In that state, with one unpaired electron and 67% of the atoms' spin on one Ge and two Se, it has 4 Se at 2.41 to 2.94 Å, where As had 3 Se at 2.40 to 2.43 Å."], "on DD-RSH-CAM": ["Our DFT code then relaxed the perfect cell and four of the defect's structures in DD-RSH-CAM, on the same lattice but without dispersion forces. The perfect cell's atoms moved by up to 0.03 Å, which gained 0.12 eV, and the defect's structures were given the same moves beforehand. The valence-band top and the gap of 2.16 eV are DD-RSH-CAM's by our DFT code for the crystal's own cell, whose atoms were relaxed likewise, but on a k-mesh and with its symmetry kept. That widened the gap by 0.04 eV. DD-RSH-CAM's share of exact exchange falls from 100% at short range to 11% at long range, which is the inverse of the crystal's electronic permittivity, and is half way between at 0.4 Å.", "At each structure's end our DFT code searched for a lower electronic state, with the net spin free. The atoms were held in that search, so it can miss a state that is lower only once they have moved. For the states that count it found none more than 0.03 eV lower.", "With r²SCAN+rVV10, VASP also relaxed the states that are stable or nearly so in a larger supercell, of 120 atoms whose images lie 15.7 Å apart, and corrected them likewise. That changed their energies by −0.03 eV at +1, 0.00 eV at 0 and −0.01 eV at −1. In that cell they and the perfect crystal were last relaxed with four k-points in place of one, which by itself changed their energies by up to 0.02 eV, except that a state with a trapped or a widely spread carrier kept one, and takes that change from a state without it. DD-RSH-CAM wasn't run in that cell, and its energies at those charges are given the same changes. Any other charge takes the change of the nearest one that was repeated without a trapped carrier. Where its own hole is spread and not trapped, that state takes the change of the one without it.", "As the Fermi level rises through the gap, the defect's charge goes from +1 to −1. (+1/−1) lies 0.91 eV above the valence-band top and 1.25 eV below the conduction-band bottom. It takes more than one electron at once, but there the charge 0 lies 0.03 eV higher, so near that a negative U isn't shown.", "Counting from the valence-band top, the study from r²SCAN+rVV10's energies, in HSE06's gap of 2.0 eV, has (+1/0) at 0.72 eV; (0/−1) at 0.76 eV. That puts (+1/0) 1.27 eV and (0/−1) 1.24 eV below HSE06's conduction-band bottom.", "At a charge of −1, it has 3 Se at 2.51 to 2.54 Å, where As had 3 Se at 2.39 to 2.43 Å. At a charge of +1, it has 4 Se at 2.35 to 2.51 Å, where As had 3 Se at 2.39 to 2.43 Å, and lies 0.5 Å off the site, and one Se atom has moved 0.9 Å towards the defect's site.", "The defect's own relaxation in DD-RSH-CAM gained 0.02 eV at +1, 0.01 eV at 0 and 0.01 eV at −1.", "The following capture's numbers are only for information, and aren't settled, since one of its two states isn't counted as stable. At a charge of 0 the defect can capture an electron from the conduction-band bottom, which frees 1.28 eV. The atoms then move, by 6.8 amu^½ Å in mass-weighted distance, and give 0.53 eV to phonons, so the emission peaks at 0.74 eV. Of that relaxation, 0.04 eV is the correction for the cell's size, mostly for the ions' polarisation beyond it. The motion and its forces are only those within the cell. By the forces that set off that motion, the phonons' mean energy is 19 meV, and so the Huang–Rhys factor is 29. That makes the band 0.24 eV wide at half its height in the cold, and 0.40 eV at 300 K. The two states' parabolas cross 0.26 eV up, which is the classical barrier to capture without light. Any error in DD-RSH-CAM's gap passes into these energies. This capture is at the level (0/−1), 0.88 eV above the valence-band top and 1.28 eV below the conduction-band bottom. That isn't among the levels above, since the state at a charge of 0 misses being stable by 0.03 eV where it comes nearest. In that state, with one unpaired electron and 67% of the atoms' spin on one Ge and two Se, it has 4 Se at 2.42 to 2.94 Å, where As had 3 Se at 2.39 to 2.43 Å."]}, "run_times": ["HSE06 single point, with a search for lower states, in our DFT code, 2 runs (60 atoms): 222 to 277 s each on 8 vCPUs (AMD EPYC, Intel Xeon).", "HSE06 relaxation, with a search for lower states, in our DFT code (60 atoms): 16 s on one H200.", "HSE06 band edges of the host in our DFT code (20 atoms): 18 s on 16 vCPUs (AMD EPYC).", "HSE06 relaxation of the host's own cell in our DFT code (20 atoms): 133 s on 8 vCPUs (Intel Xeon).", "HSE06 band edges of the host in our DFT code (20 atoms): 52 s on 8 vCPUs (AMD EPYC).", "HSE06 relaxation, with a search for lower states, in our DFT code, 4 runs (60 atoms): 336 to 1,603 s each on 8 vCPUs (AMD EPYC, Intel Xeon).", "DD-RSH-CAM single point, with a search for lower states, in our DFT code, 2 runs (60 atoms): 189 to 384 s each on 8 vCPUs (AMD EPYC, Intel Xeon).", "DD-RSH-CAM relaxation, with a search for lower states, in our DFT code, 5 runs (60 atoms): 313 to 2,924 s each on 8 vCPUs (AMD EPYC, Intel Xeon).", "DD-RSH-CAM band edges of the host in our DFT code (20 atoms): 24 s on 16 vCPUs (AMD EPYC).", "DD-RSH-CAM relaxation of the host's own cell in our DFT code (20 atoms): 84 s on 8 vCPUs (AMD EPYC).", "DD-RSH-CAM band edges of the host in our DFT code (20 atoms): 127 s on 8 vCPUs (Intel Xeon).", "HSE06 single point of a reference in our DFT code, 2 runs (2 atoms): 16 to 28 s each on 8 vCPUs (AMD EPYC).", "r²SCAN+rVV10 single point, with a search for lower states, in our DFT code, 4 runs (60 atoms): 83 to 267 s each on 8 vCPUs (AMD EPYC, Intel Xeon).", "r²SCAN+rVV10 single point of a reference in our DFT code, 2 runs (2 atoms): 3 to 7 s each on 8 vCPUs (AMD EPYC, Intel Xeon).", "G₀W₀ of the host in our DFT code (20 atoms): 68 s on 16 vCPUs (Intel Xeon).", "G₀W₀ of a doped supercell in our DFT code, 2 runs (60 atoms): 107 to 108 s each on 16 vCPUs (Intel Xeon)."]}